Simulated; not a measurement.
{"formula": "Ba4Pd2Ag", "space_group": "Cm", "property": "electric field gradients and quadrupole couplings", "method": {"name": "r²SCAN", "program": "our DFT code", "known_error": "In our tests on 74 crystals, 83 quadrupole couplings of various elements lay typically 10% from the measured ones, and within 25% four times in five, though small ones can be far off."}, "notes": ["The gradients are for atoms at rest. Vzz is the tensor's principal value of largest size. A coupling is the size of eQVzz/h, for the isotope's tabulated quadrupole moment Q (Stone, IAEA, INDC(NDS)-0833, 2021). A site's number counts its element's sites in the structure's order."], "caution": "Some of these results are doubtful; see the notes after them.", "values": {"sites": {"Ba1": {"Vzz_1e21_V_per_m2": -2.16, "asymmetry": 0.21, "Vzz_axis": "at 63° to its shortest bond (to Pd)", "isotope": "137Ba", "quadrupole_coupling_size_MHz": 12.3, "highest_NQR_line_MHz": 6.21}, "Ba2": {"Vzz_1e21_V_per_m2": 2.26, "asymmetry": 0.53, "Vzz_axis": "at 61° to its shortest bond (to Pd)", "isotope": "137Ba", "quadrupole_coupling_size_MHz": 12.9, "highest_NQR_line_MHz": 6.75}, "Ba3": {"Vzz_1e21_V_per_m2": -1.47, "asymmetry": 0.65, "Vzz_axis": "at 25° to its shortest bond (to Pd)", "isotope": "137Ba", "quadrupole_coupling_size_MHz": 8.41, "highest_NQR_line_MHz": 4.49}, "Ba4": {"Vzz_1e21_V_per_m2": -1.76, "asymmetry": 0.97, "isotope": "137Ba", "quadrupole_coupling_size_MHz": 10.1, "highest_NQR_line_MHz": 5.77}, "Ba5": {"Vzz_1e21_V_per_m2": 4.01, "asymmetry": 0.21, "Vzz_axis": "at 62° to its shortest bond (to Pd)", "isotope": "137Ba", "quadrupole_coupling_size_MHz": 22.9, "highest_NQR_line_MHz": 11.5}, "Ba6": {"Vzz_1e21_V_per_m2": 9.25, "asymmetry": 0.09, "Vzz_axis": "at 75° to its shortest bond (to Pd)", "isotope": "137Ba", "quadrupole_coupling_size_MHz": 52.8, "highest_NQR_line_MHz": 26.4}, "Pd1": {"Vzz_1e21_V_per_m2": -3.08, "asymmetry": 0.74, "isotope": "105Pd", "quadrupole_coupling_size_MHz": 49.2, "highest_NQR_line_MHz": 13.6}, "Pd2": {"Vzz_1e21_V_per_m2": 6.08, "asymmetry": 0.34, "isotope": "105Pd", "quadrupole_coupling_size_MHz": 97.1, "highest_NQR_line_MHz": 28.5}, "Pd3": {"Vzz_1e21_V_per_m2": 4.32, "asymmetry": 0.2, "isotope": "105Pd", "quadrupole_coupling_size_MHz": 69.0, "highest_NQR_line_MHz": 20.5}, "Ag1": {"Vzz_1e21_V_per_m2": -2.2, "asymmetry": 0.21}, "Ag2": {"Vzz_1e21_V_per_m2": 5.32, "asymmetry": 0.61}}}, "structure": {"cell": {"a": 12.941, "b": 9.84, "c": 8.676, "beta": 108.76}, "sites": [["Ba", "2a", 0, 0, 0], ["Ba", "2a", 0.0071, 0, 0.5172], ["Ba", "2a", 0.488, 0, 0.9952], ["Ba", "2a", 0.5, 0, 0.5156], ["Ba", "4b", 0.2262, 0.2383, 0.8691], ["Ba", "4b", 0.2457, 0.2353, 0.3777], ["Pd", "2a", 0.2747, 0, 0.1415], ["Pd", "2a", 0.2889, 0, 0.6513], ["Pd", "4b", 0.442, 0.2543, 0.725], ["Ag", "2a", 0.7808, 0, 0.1481], ["Ag", "2a", 0.7927, 0, 0.6523]], "relaxed_in": "r²SCAN", "starting_structure": "a calculated one from the Alexandria database"}, "ground_state": {"method": "r²SCAN", "program": "our DFT code", "energy_above_hull_meV_per_atom": 23, "magnetic_order": "none"}, "notes_on_the_results": {"notes": ["The gradient at Pd1, Pd2 and Pd3 is what is left of large parts that cancel. In our repeats of gradients over 0.3 × 10²¹ V/m² that passed our other checks, our DFT code's and VASP's sizes differed by over a quarter at 3 of 36 sites of Pd and 12 of 55 of Pt.", "At Pd1, Pd2, Pd3, Ag1 and Ag2, a coarser mesh of k-points may change the gradient by up to a quarter, or by 0.04 × 10²¹ V/m² where it is small.", "Where the asymmetry is near 1, Vzz's sign and axis say little."]}, "run_times": {"this_property": ["Our DFT code, r²SCAN single point with electric field gradients, 2 runs (14 atoms): 53 s (180 k-points) and 2.3 min (384 k-points) on 16 vCPUs (Intel Xeon)."]}}